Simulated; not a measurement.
{"formula": "La2Au3ZnAl4", "space_group": "P-4m2", "property": "optical response and colour of a metal", "method": {"name": "r²SCAN", "program": "dft", "known_error": "In our tests on 21 metals, its reflectance near 633 nm missed the measured one by 4 percentage points in the median, but by 19 to 28 in copper, TiN and AuAl₂, and in an earlier test by 38 in VN."}, "notes": ["The spectrum is that of independent particles, without local fields or spin–orbit coupling. The free electrons' damping isn't calculated, but taken as 0.1 eV. The transitions between bands are smeared by 0.1 eV, and their lifetimes, which would smooth peaks and dips, are left out.", "A reflectance is a flat surface's at normal incidence, and the colour is that of its mirror reflection in daylight. They and ε are means over polarisations. The film is free-standing and has that mean ε, and the sunlight is AM1.5G. The sphere is far smaller than the wavelength, and a value for a range is a mean over photon energy. The dip is the lowest clear local minimum from 390 to 750 nm, and its place is only rough.", "r²SCAN puts the filled d bands of Au too high, so any transitions from them begin too low, in a true metal by some tenths of an eV. r²SCAN misplaces the f levels of La, so the transitions from or to them are unreliable.", "The lowest plasmon is taken as the first energy at which ε₁ rises through zero with an ε₂ under 2, or under 5 if that zero is sharp. The strongest peak of energy loss can lie far higher. Over 8 eV ε₁ often grazes zero, so the plasmon can be many eV wide, and another zero could have counted. Its energy hasn't been tested against measurement."], "structure": {"cell": {"a": 4.412, "c": 10.576}, "sites": [["La", "2g", 0, 0.5, 0.247], ["Au", "1a", 0, 0, 0], ["Au", "2g", 0, 0.5, 0.6289], ["Zn", "1b", 0.5, 0.5, 0], ["Al", "1c", 0.5, 0.5, 0.5], ["Al", "1d", 0, 0, 0.5], ["Al", "2g", 0, 0.5, 0.869]], "relaxed_in": "r²SCAN", "starting_structure": "a calculated one from the Alexandria database"}, "values": {"unscreened_plasma_energy_of_free_electrons_eV": 4.75, "least_unscreened_plasma_energy_over_polarisations_eV": 3.56, "polarisation_of_plasmon_and_onset": "across c", "lowest_plasmon_eV": 12.75, "interband_onset_eV": null, "reflectance_percent": {"450 nm": 50, "550 nm": 50, "633 nm": 48, "650 nm": 48}, "permittivity_at_633_nm": {"ε1": -0.38, "ε2": 14}, "dip_in_reflectance": {"wavelength_nm": 600, "reflectance_percent": 48}, "interband_ε2": {"0.5 eV": 54, "0.75 eV": 34, "1 eV": 26, "1.25 eV": 23, "1.5 eV": 18, "2 eV": 14, "3 eV": 9.8, "5 eV": 8.6}, "plasmonic_quality_−ε1/ε2_at_633_nm": 0.03, "colour_CIELAB": {"L*": 76, "a*": -3, "b*": 0, "C*": 3}, "sunlight_absorbed_by_an_opaque_piece_percent": 41, "daylight_through_a_10_nm_film_percent": 29, "width_of_hyperbolic_range_eV": 0.0, "absorption_of_a_small_sphere_in_water_um2_per_um3": {"400 to 700 nm": 20, "700 to 1350 nm": 6.8}, "mean_interband_ε2_from_800_to_2500_nm": 29}, "ground_state": {"method": "r²SCAN", "program": "dft", "energy_above_hull_meV_per_atom": 0, "magnetic_order": "none"}, "notes_on_the_results": {"notes": ["The free electrons' plasma energy is 4.75 eV (5.2 across c and 3.6 along c). The plasmon is given for light polarised across c, where the crystal conducts best. That polarisation's ε₁ first rises through zero at 2.02 eV, but with an ε₂ of 14 that is too damped to count as a plasmon. The lowest zero that is sharp, or has little loss, is the plasmon at 12.75 eV.", "Up to 8 eV, the mean ε₂ of the transitions between bands has a local peak of 16 at 2.3 eV. For light polarised across c, the ε₂ of the transitions between bands is already over 1 at 0.3 eV, the lowest energy that is looked at, so no onset is given. A clear window, in which it stays under 1 just above the plasmon, is looked for only where the plasmon lies under 5 eV.", "At 633 nm, depending on the polarisation, it reflects 49% across c and 46% along c, a contrast of 3 points.", "The absorption of a small sphere of it in water has no strong, clear peak between 0.5 and 5 eV, but rises to 63 μm² per μm³ by 5 eV. The sphere's plasmon needs ε₁ near −3.5 and a small ε₂.", "From 3.54 eV to 4.20 eV, ε₁ is negative for one polarisation and positive for another, and that is the widest of several such stretches. But to count as hyperbolic it has to be larger in size than ε₂ in both, and no such range is 0.05 eV wide. Within that stretch it comes nearest at 3.88 eV, where ε is 0.49 + 9.9i across c and −0.40 + 9.8i along c."]}, "run_times": {"this_property": ["r²SCAN single point with independent-particle optics (10 atoms, 294 k-points, 147-point k-mesh for the optics, 138 bands, k·p interpolation between the k-points): 92 s on 4 vCPUs (AMD EPYC)."]}}